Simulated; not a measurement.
{"formula": "Cu2MnTi3S8", "space_group": "R-3m", "property": "surface energy and work function", "of": {"face": "(0 1 -1 2)", "terminations": ["MnTiS4, with Cu at 1.24 Å beneath it as cut", "Cu, with Ti2S4 at 1.26 Å beneath it as cut"]}, "method": {"name": "r²SCAN on a slab", "program": "dft", "known_error": "In our r²SCAN tests on four faces of Fe and Ni, work functions were 0.25 to 1.0 eV too low, and Fe's mean surface energy matched measurement; other magnets' are untested."}, "notes": ["The slab was started in the crystal's magnetic order, and no other was tried at the face.", "The surface stress is rough: in our test on one face of a metal, it went from 0.8 to 1.9 N/m with the mesh and the thickness.", "The moments are sizes, for each element's outermost atoms, however deep those lie. Each is within a sphere whose radius is about 0.4 of its atom's shortest bond, so a change in that bond at the face changes the value by that alone.", "The cut breaks 6.0 Ti–S (2.43 to 2.46 Å), 4.0 Cu–S (2.25 Å) and 2.0 Mn–S (2.47 Å) bonds per nm², for the two new faces together.", "The slab's two sides differ, so its energy and stress are their means, and any pair of numbers is in the order of the terminations.", "The slab is bare and stoichiometric. A learned potential (PET-OMat) chose its cut and starting positions, from which r²SCAN relaxed it, with its middle held. A reconstruction may have been missed, and no other thickness was tried.", "The remaining notes are on the crystal's structure and ground state.", "Without a U, r²SCAN can turn an insulating sulfide or selenide with moments into a metal, as r²SCAN did GaV₄S₈ in our tests, though most such metals had no gap in HSE06 either.", "r²SCAN can give a metal moments that are too large, or that the real one lacks, and can choose the wrong order."], "caution": "Some of these results are doubtful; see the notes after them.", "values": {"mean_surface_energy_J_per_m2": 0.53, "work_function_eV": [5.46, 5.12], "mean_tensile_surface_stress_averaged_over_directions_N_per_m": 0.7, "outer_atoms_move_out_from_slab_middle_A": [{"S": 0.04, "Ti": -0.31, "Mn": -0.17}, {"Cu": -1.84}], "moment_within_spheres_of_topmost_atoms_μB": [{"Mn": 3.69}, {"Mn": 4.0}], "their_moment_within_spheres_in_the_crystal_μB": [{"Mn": 3.92}, {"Mn": 3.92}]}, "structure": {"cell": {"a": 7.029, "c": 17.559}, "sites": [["Cu", "6c", 0, 0, 0.3758], ["Mn", "3a", 0, 0, 0], ["Ti", "9d", 0.5, 0, 0.5], ["S", "6c", 0, 0, 0.2462], ["S", "18h", 0.1599, 0.8401, 0.087]], "relaxed_in": "r²SCAN", "starting_structure": "a calculated one from the Materials Project", "slab": {"atoms": 42, "thickness_A": 15.0, "surface_cell": {"a": 7.03, "b": 7.12, "gamma": 90.0}}}, "ground_state": {"method": "r²SCAN", "program": "dft", "energy_above_hull_meV_per_atom": 0, "magnetic_order": "ferromagnetic"}, "notes_on_the_results": {"notes": ["Relaxing moves Cu atoms by up to 1.8 Å, so the values are of a face that has rearranged, and may no longer end as it was cut."]}, "run_times": {"this_property": ["The learned potential PET-OMat, first guess at the structure, which DFT may not use (14 atoms): 6 s on 4 vCPUs (AMD EPYC).", "The learned potential PET-OMat, screening and relaxations of candidate slabs, 3 runs (at most 96 atoms): from 2.1 min (1 face) to 6.2 min (13 faces) on 16 vCPUs (AMD EPYC), summing to 10 min.", "r²SCAN relaxation in a fixed cell, 5 runs (spin-polarised, cell with vacuum): from 2.2 min (28 atoms, 36 k-points, 6 steps) to 6.8 min (42 atoms, 36 k-points, 7 steps) on 16 vCPUs, summing to 19 min.", "r²SCAN single point, 9 runs (spin-polarised): from 43 s (14 atoms, 768 k-points) to 7.6 min (28 atoms, 480 k-points) on 16 vCPUs, summing to 32 min.", "Together these used 16 vCPU-hours.", "These runs were for 5 cuts of its faces together."]}}